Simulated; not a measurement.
{"property": "binding of a point defect to a dislocation", "host": "AlSb", "host_structure": "zinc-blende", "dislocation": "30° Shockley partial", "burgers_vector": "1/6⟨112⟩, 2.52 Å long", "line": "⟨110⟩", "glide_plane": "{111}", "core": "Sb core", "form": "glide set, with its core atoms paired along the line", "defect": "interstitial Ni", "series": ["Interstitials at the 30° Shockley partial (Sb core) in AlSb, by defect", "Interstitial Ni at the dislocations of AlSb, by dislocation"], "definition": "The defect's energy in the perfect crystal less that at its best place found at the core, each over the same cell without it, so that a positive value means attraction. The defect is defined by the atoms added and removed, and may take any shape. The main value has the Fermi level at the middle of each method's own gap, and on each side the charge that HSE06 makes stable there, among those found. The cores' own bands keep their filling.", "cell": "A periodic cell of 576 atoms, 17.5 Å long along the line, has two straight dislocations of opposite sign, joined by a ribbon of intrinsic stacking fault. Each lies 21 Å from the nearest other, and the cell was strained to cancel its mean stress, except along the line. The two cores are chemically unlike, and can carry opposite charges, which shifts each one's electrostatic potential. One dislocation takes the defect.", "method": "Plane-wave PAW DFT in our DFT code, at 0 K, with no vibrations or spin–orbit coupling. Every run has a cutoff of 330 eV (the middle of its fade, and below the program's default for many elements), with our DFT code's larger frozen core for Sb, and Gaussian smearing of 0.01 eV. r²SCAN relaxed the structures, at its own lattice. The values in HSE06 and a dielectric-dependent r²SCAN hybrid (9.7% exact exchange, which is 1/ε∞ in r²SCAN) are single points on those. Each supercell's energy follows our DFT code's search for lower electronic states, magnetic ones included. The reference is a perfect supercell of 576 atoms with the same length along the line. Forces are under 0.02 eV/Å, at the k-point (¼, ¼, ¼). Charged cells have Kumagai and Oba's correction, with r²SCAN's static permittivity (a mean of 11.6), and the two cells are aligned by the potential at the atoms farthest from the cores. A charge counts only where our own test finds its carriers bound to the defect, and not spread through the cell or along a core. A carrier that only a hybrid's own relaxation would trap is missed.", "search": "At the core the learned potential PET-OMat made 96 relaxations, from unlike hollows and other places and from random leaps. At each charge of the main search another learned potential relaxed 76 starts. In 232 more in all, the interstitial had changed places with a near atom. DFT relaxed 26 structures: the lowest of those, and at other charges its own lowest and some with a bond opened, and some for their likeness to the crystal's best. The perfect crystal was searched likewise, with 17 in DFT.", "known_errors": "This kind of calculation missed its small check against measurements. In Si, r²SCAN binds neutral O 44% and neutral B 90% more strongly than measured, and neutral Au 53% more weakly, though measurements average over sites. A weaker check of sites, mostly against images of nitride alloys, passed with 9 of 10: in eight cases in GaN, AlN and diamond (four from one experiment) r²SCAN puts the solute on the observed side of the core, as its size alone would, and in GaN it picks the dislocation that gathers more Al, but not the one that gathers more Mg. Binding energies in other hosts, and the charge levels, are unchecked. In 15 repeats, a cell with 1.8 times the atoms changed r²SCAN's binding by 0.025 eV (3%) on average, and by up to 0.08 eV (20%) for a charged dopant in GaAs. In 5, a longer line changed it by 0.016 eV (1%) on average. In 29 random cases, two searches from different seeds, one twice as wide and neither with exchanges of atoms, gave main values within 0.05 eV in 25. For a vacancy and an interstitial in SiC they differed by 0.6 and 0.7 eV (19 and 66%). In 6 cases the energy at some charge differed by over 0.1 eV, so the other charges and the levels are less sure. On 67 bindings in 14 semiconductors, r²SCAN in VASP differed by 0.024 eV (2%) on average, and at most by 0.18 eV (43%), for Cu in InP. That leaves out five in which VASP ended in another spin state, and those in which it gave no value. In 58 tests of r²SCAN, PBEsol and RPBE on small cells, these settings gave forces within 0.5% of those at 600 eV with the default cores.", "doubts": ["A charged defect's binding here includes the electrostatic potential of a charged line, which depends on the distance to the other core, and in a real crystal on its screening."], "charge": {"at_the_core": -1, "in_the_perfect_crystal": 0}, "binding_energy_eV": {"r²SCAN": 0.67, "HSE06": 0.73, "dielectric-dependent r²SCAN hybrid": 0.74}, "agreement": "All find attraction. They span 0.07 eV, or 10% of their mean size.", "by_charge": {"+2": {"r²SCAN at the core": "leaves holes in a band", "r²SCAN in the perfect crystal": "leaves holes in a band"}, "+1": {"r²SCAN at the core": "3 Al + 3 Sb at 2.42–2.71 Å, 1.0 μB, and metastable, as freeing carriers to a band gains 0.07 eV", "r²SCAN in the perfect crystal": "3 Sb + 3 Al at 2.54–2.62 Å, 1.0 μB"}, "0": {"r²SCAN at the core": "3 Al + 3 Sb at 2.43–2.82 Å, 0.0 μB", "r²SCAN in the perfect crystal": "3 Al + 3 Sb at 2.51–2.61 Å, 0.0 μB", "binding_eV": {"r²SCAN": 0.4, "HSE06": 0.31}}, "−1": {"r²SCAN at the core": "2 Al + 4 Sb at 2.44–2.86 Å, 1.0 μB", "r²SCAN in the perfect crystal": "4 Al + 3 Sb at 2.39–2.66 Å, 1.0 μB", "binding_eV": {"r²SCAN": 1.43}}, "−2": {"r²SCAN at the core": "3 Al + 2 Sb at 2.36–2.87 Å, 0.0 μB, but not stable while the clean core is neutral, so the core itself may hold these carriers", "r²SCAN in the perfect crystal": "4 Al + 3 Sb at 2.30–2.68 Å, 0.0 μB"}, "−3": {"r²SCAN at the core": "3 Al + 2 Sb at 2.36–2.93 Å, 1.0 μB, but not stable while the clean core is neutral, so the core itself may hold these carriers", "r²SCAN in the perfect crystal": "not calculated"}}, "charge_levels": {"about": "Transitions between the charges that count, in eV above the perfect crystal's valence edge, so with no shallow, hydrogen-like ones. HSE06 has only the charges that r²SCAN makes stable, or nearly so, in or near its gap, at the core or in the crystal. The core's are given only within the window in which the clean core stays neutral, as judged by the clean array's bands and by opening a bond to trap two carriers.", "r²SCAN": {"crystal's_gap": 1.52, "in_the_perfect_crystal": {"+1/0": 0.06, "0/−2": 1.3}, "window": [0.14, 0.78], "at_the_core": {"0/−1": 0.49}, "binding_eV_with_the_Fermi_level_at_the_window's_ends": [0.4, 0.69]}, "HSE06": {"crystal's_gap": 1.79, "in_the_perfect_crystal": {"+1/0": 0.45, "0/−2": 1.6}, "window": [0.14, 1.01], "at_the_core": {"+1/0": 0.21, "0/−1": 0.48}, "binding_eV_with_the_Fermi_level_at_the_window's_ends": [0.07, 0.84]}}, "by_place": {"about": "r²SCAN's binding at each unlike place that it relaxed, with the charge 0 there and in the perfect crystal.", "columns": ["x from the core's middle (Å)", "y", "the clean site's volume (% over the crystal's)", "nearest atoms", "binding (eV)"], "rows": [[-3.9, 1.3, 2.0, "3 Al + 3 Sb at 2.43–2.82 Å", 0.4], [0.1, 1.3, 4.3, "3 Al + 3 Sb at 2.44–2.80 Å", 0.4], [-3.7, 1.3, 0.1, "4 Al + 3 Sb at 2.43–2.91 Å", 0.37], [1.4, -2.0, 1.0, "4 Sb + 3 Al at 2.48–2.97 Å", 0.27], [-2.5, -2.2, 0.1, "3 Al + 4 Sb at 2.40–2.92 Å", 0.26], [0.5, -1.1, 3.1, "3 Al + 3 Sb at 2.38–2.83 Å", 0.16], [-2.5, 0.1, 1.8, "1 Al + 4 Sb at 2.24–2.63 Å", 0.09]]}, "structures_in_r²SCAN": {"about": "Of the main states. Atoms are given in Å from the guest, with z along the line, and at the core y normal to {111}. The crystal's nearest neighbours are 2.68 Å apart. An interstitial's clean site is the six nearest atoms of the clean cell. A Löwdin charge depends on its basis, and suits only a comparison of the two places.", "clean_core": {"period_ang": 8.74, "in_8.74_ang_of_line": {"rings_of_3_4_5_or_7_atoms": {"5": 3}, "atoms_without_their_four_usual_neighbours": {"Sb bonded to 3 Al and 1 Sb": 2}}, "shortest_and_longest_bonds_ang": {"Al–Sb": [2.63, 2.77], "Sb–Sb": [2.93, 2.93]}, "least_and_greatest_bond_angle_deg": [92, 124]}, "at_the_core": {"ang_from_the_core's_middle": 2.2, "side": "the extra half-plane's (compressed)", "clean_site's_Voronoi_volume_percent_over_the_crystal's": 1.1, "electron's_potential_energy_at_the_clean_site_over_the_far_atoms'_eV": -0.26, "nearest_atoms": "2 Al + 4 Sb at 2.44–2.86 Å", "host_atoms_that_moved_over_0.3_bonds": 1, "Lowdin_charge_e": 0.56, "moment_added_to_the_cell_muB": 1.0, "guest's_Hirshfeld_moment_muB": 0.59, "charge_correction_eV": 0.06, "atoms": ["Ni 0.00 0.00 0.00", "Al 1.09 1.90 1.07", "Al -1.18 -1.67 1.53", "Sb -1.05 0.80 -2.23", "Sb -1.09 0.89 2.22", "Sb 0.09 -2.64 -0.73", "Sb 2.43 1.00 -1.14", "Al 2.55 -1.67 -0.96", "Al -1.17 -1.74 -2.90", "Al 1.09 1.89 -3.34", "Sb 2.45 1.01 3.26", "Al -3.48 1.93 1.91", "Sb 0.08 -2.64 3.66", "Al 2.55 -1.66 3.42", "Al -3.42 1.92 -2.39", "Sb 0.85 4.53 0.57", "Sb 3.81 -2.55 1.23", "Sb -3.66 -2.59 1.69"]}, "in_the_perfect_crystal": {"nearest_atoms": "3 Al + 3 Sb at 2.51–2.61 Å", "host_atoms_that_moved_over_0.3_bonds": 0, "Lowdin_charge_e": 0.4, "moment_added_to_the_cell_muB": 0.0, "relaxation_volume_from_the_cell's_pressure_ang3": 1.8, "atoms": ["Ni 0.00 0.00 0.00", "Al -2.47 0.46 0.00", "Al 1.24 0.46 -2.14", "Al 1.24 0.46 2.14", "Sb -1.28 -0.51 2.22", "Sb -1.28 -0.51 -2.22", "Sb 2.56 -0.51 0.00", "Al 0.00 4.01 0.00", "Sb -2.52 3.14 0.00", "Sb 1.26 3.14 -2.19", "Sb 1.26 3.14 2.19", "Sb 0.00 -4.04 0.00", "Al -1.26 -3.18 -2.19", "Al -1.26 -3.18 2.19", "Al 2.53 -3.18 0.00"]}}, "run_times": ["r²SCAN relaxation of the host alone in the dipole's cell, with a search for lower electronic states, in our DFT code (576 atoms): 37 s on one H100.", "a search of a defect's sites and shapes, with the learned potential PET-OMat, 2 runs (576 atoms): 169 to 381 s each on 16 vCPUs (AMD EPYC).", "r²SCAN relaxation of the defect in the dipole's cell, with a search for lower electronic states, in our DFT code, 26 runs (577 atoms): 64 to 121 s each on one H100.", "relaxations with a learned potential, and not DFT, 17 runs (577 atoms): 5 to 25 s each on one shared H100.", "r²SCAN relaxation of the host after the guest has left, in the dipole's cell, with a search for lower electronic states, in our DFT code, 6 runs (576 atoms): 35 to 50 s each on one H100.", "HSE06 single point of the defect in the dipole's cell, with a search for lower electronic states, in our DFT code, 5 runs (577 atoms): 137 to 259 s each on one H100.", "HSE06 single point of the host alone in the dipole's cell, with a search for lower electronic states, in our DFT code (576 atoms): 66 s on one H100.", "r²SCAN relaxation of carriers that the clean core traps, in the dipole's cell, with a search for lower electronic states, in our DFT code, 2 runs (576 atoms): 40 to 42 s each on one H100.", "HSE06 single point of carriers that the clean core traps, in the dipole's cell, with a search for lower electronic states, in our DFT code (576 atoms): 70 s on one H100.", "dielectric-dependent r²SCAN hybrid single point of the defect in the dipole's cell, with a search for lower electronic states, in our DFT code (577 atoms): 149 s on one H100.", "dielectric-dependent r²SCAN hybrid single point of the host alone in the dipole's cell, with a search for lower electronic states, in our DFT code (576 atoms): 89 s on one H100.", "r²SCAN relaxation of the host alone in the perfect supercell, with a search for lower electronic states, in our DFT code (576 atoms): 31 s on one H100.", "r²SCAN relaxation of the defect in the perfect supercell, with a search for lower electronic states, in our DFT code, 17 runs (577 atoms): 63 to 155 s each on one H100.", "HSE06 single point of the defect in the perfect supercell, with a search for lower electronic states, in our DFT code, 3 runs (577 atoms): 102 to 324 s each on one H100.", "HSE06 single point of the host alone in the perfect supercell, with a search for lower electronic states, in our DFT code (576 atoms): 67 s on one H100.", "dielectric-dependent r²SCAN hybrid single point of the defect in the perfect supercell, with a search for lower electronic states, in our DFT code (577 atoms): 118 s on one H100.", "dielectric-dependent r²SCAN hybrid single point of the host alone in the perfect supercell, with a search for lower electronic states, in our DFT code (576 atoms): 93 s on one H100."]}